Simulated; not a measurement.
{"formula": "HfSnO4", "space_group": "I-4m2", "property": "band gap", "method": {"name": "HSE06, without phonons or spin–orbit coupling, but for the values that name the coupling", "program": "dft"}, "notes": ["The change that spin–orbit coupling makes to the gap is from HSE06 made self-consistent with it.", "Coordinates of k are in the reciprocal axes of the conventional cell."], "values": {"band_gap_eV": 4.88, "gap_type": "indirect", "valence_top_at": "zone-boundary point k = (0.5, 0.5, 0.5)", "conduction_bottom_at": "Γ", "least_direct_gap_eV": 5.22, "least_direct_gap_at": "Γ", "band_gap_with_spin_orbit_eV": 4.88, "least_direct_gap_with_spin_orbit_eV": 5.22}, "structure": {"cell": {"a": 3.962, "c": 10.615}, "sites": [["Hf", "2a", 0, 0, 0], ["Sn", "2c", 0, 0.5, 0.25], ["O", "4e", 0, 0, 0.202], ["O", "4f", 0, 0.5, 0.0521]], "relaxed_in": "r²SCAN", "starting_structure": "a calculated one from the Alexandria database"}, "ground_state": {"method": "r²SCAN", "program": "dft", "energy_above_hull_meV_per_atom": 75, "band_gap_eV": 3.84, "band_gap_with_spin_orbit_eV": 3.84, "magnetic_order": "none"}, "notes_on_the_results": {"notes": ["The remaining notes are on the crystal's structure and ground state.", "Another structure of this formula, one from Alexandria in space group I4_1md, lies 26 meV per atom below the crystal."], "on_the_method": {"known_error": "In our tests on crystals other than halides to which it gave 4 to 6 eV, HSE06 missed 14 measured band gaps by 0.4 eV on average, nearly always too narrow, and 28 edges of absorption by as much, either way."}}, "run_times": {"this_property": ["HSE06 single point with band energies, 2 runs (6 atoms, 75 k-points): 12 s (bands at 4 k-points) and 13 s (bands at 1 k-point) on 16 vCPUs (AMD EPYC).", "HSE06+SOC single point with band energies (6 atoms, 75 k-points, bands at 1 k-point): 60 s on 16 vCPUs (AMD EPYC).", "Together these used 23 vCPU-minutes."]}}